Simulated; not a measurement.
{"formula": "GeO2", "space_group": "P4_2/mnm", "property": "point defect", "of": {"defect": "interstitial Li"}, "method": {"name": "r²SCAN supercell at one k-point, searched from several starting structures in PBEsol, corrected for its size, and set against HSE06's band edges, with the energies of the states that are stable or nearly so from a larger supercell of 234 atoms", "program": "VASP 6.6.1, with our DFT code for the band edges and the permittivity, and pydefect 0.10.1 for the correction", "known_error": "This sort of defect wasn't checked systematically, but donors' levels deeper than 0.1 eV were 0.4 eV from measured ones on average, and anion vacancies' 0.6 eV; formation energies were 0.5 eV off for Schottky and Frenkel pairs, nearly all in halides, and a like calculation of neutral oxygen vacancies was 0.8 eV off; those tests had no larger supercell."}, "notes": ["Charges from +1 to −1 were calculated, in a supercell of 96 atoms whose images lie 10.5 Å apart. There, at one mean-value k-point, away from Γ, VASP relaxed seven defect structures with PBEsol, and then, with r²SCAN, the best at each charge that the defect held. A relaxation stops, often at its first step in the second functional, once it is predicted to gain under 4 meV more in the first or 8 meV in the second, and that gain is counted. One that runs out of steps may have up to 50 meV left. The size correction (after Kumagai and Oba) uses a static permittivity of 10.4 to 14.1 by axis.", "The remaining notes are on the crystal's structure and ground state.", "The gap in r²SCAN is typically 20 to 30% too narrow, by our tests."], "caution": "Some of these results are doubtful; see the notes after them.", "values": {"host_band_gap_eV": 3.73, "stable_charges": [1, 0], "transition_levels": [{"charges": "+1/0", "above_valence_band_eV": 3.71, "below_conduction_band_eV": 0.02, "kind": "shallow donor"}], "formation_energy_with_fermi_level_at_valence_band_top_eV": {"+1": -1.28, "0": 2.43}, "formation_energy_with_fermi_level_in_mid_gap_eV": 0.58, "growth_for_these_energies": {"favours_the_defect": "most", "chemical_potentials_from_elements_at_0_K_eV": {"Li": -2.3}, "in_equilibrium_with": ["elemental Ge", "solid Li₄Ge₅O₁₂ from the Materials Project"]}}, "structure": {"cell": {"a": 4.411, "c": 2.87}, "sites": [["Ge", "2a", 0, 0, 0], ["O", "4f", 0.306, 0.306, 0]], "relaxed_in": "r²SCAN", "starting_structure": "a measured one from the Crystallography Open Database"}, "ground_state": {"method": "r²SCAN", "program": "our DFT code", "energy_above_hull_meV_per_atom": 0, "magnetic_order": "none"}, "notes_on_the_results": {"notes": ["Aligned by the mean electrostatic potential, HSE06's valence-band top lies 0.93 eV below r²SCAN's, and its conduction-band bottom 0.32 eV above r²SCAN's, whose gap is 2.48 eV with the supercell's settings. Unless it is said below, a deep level stays put while those edges move, so its depth changes by that edge's shift.", "With r²SCAN, VASP also relaxed the states that are stable or nearly so in a larger supercell, of 234 atoms whose images lie 13.5 Å apart, and corrected them likewise. That changed their energies by 0.00 eV at +1. The results include those changes, while the structures and any other state's energy are the first cell's. Counting from the valence-band top, the first cell alone gave (+1/0) shallow, about 0.022 eV from the conduction-band bottom by a hydrogen-like model.", "The level (+1/0) is shallow: no deeper state of its electron was found by a search that began in PBEsol, and a hydrogen-like model with a calculated band mass of 0.27 free-electron masses binds it by roughly 0.022 eV.", "At a charge of +1, it has 6 O at 1.76 to 2.07 Å.", "From its element at 0 K, whatever else that would form, it costs 2.30 eV less.", "O₂ is taken as no richer than at 1000 K and 1 bar, and all else is at 0 K. With the Fermi level less than 1.28 eV above the valence-band top its energy is below zero, so it would form until it had pushed the Fermi level back.", "Only the nearest neighbours are listed, so longer bonds may be left out. HSE06 often makes so wide a gap too narrow, by a few tenths of an eV or, in the widest, by over 2 eV, so levels may lie further from one edge or both than is given, and one just inside the true gap may be missed. The edges' error also passes into the formation energies of charged states, and of those with a shallow or localised carrier."]}, "run_times": {"this_property": ["Our DFT code, r²SCAN single point (6 atoms, 160 k-points): 4 s on 4 vCPUs (AMD EPYC).", "Our DFT code, HSE06 single point (6 atoms, 200 k-points): 10 s on 16 vCPUs (AMD EPYC).", "Our DFT code, r²SCAN single point with band energies (6 atoms, 490 k-points, bands at 4 k-points): 6 s on 4 vCPUs (AMD EPYC).", "Our DFT code, r²SCAN DFPT Γ-point phonons, permittivity and Born charges with their ground state (6 atoms, 250 k-points, 250-point k-mesh for the density and further k-points of its own for the field's response): 24 s on 4 vCPUs (AMD EPYC).", "pydefect, finite-size charge corrections, 10 runs: 2 to 3 s each on 4 vCPUs (AMD EPYC), summing to 25 s.", "Its runs, timed or not, include those on the perfect crystal, and any on an element, but not those behind its hull of competing phases."]}}